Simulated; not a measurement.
{"formula": "NdYbS3", "space_group": "Cmcm", "property": "surface energy and work function", "of": {"face": "(0 1 1)", "termination": "S, with S at 0.35 Å, S at 0.99 Å and Nd2Yb2 at 1.58 Å beneath it as cut"}, "method": {"name": "r²SCAN on a slab", "program": "our DFT code", "known_error": "In our r²SCAN tests on four faces of Fe and Ni, work functions were 0.25 to 1.0 eV too low, and Fe's mean surface energy matched measurement; other magnets' are untested."}, "notes": ["The slab was started in the crystal's magnetic order, and no other was tried at the face.", "Its f electrons can settle in other orbitals than the crystal's, which isn't checked directly. In our tests that moved a metal's surface energy by about 0.1 J/m², and made an oxide's far too high.", "The surface stress is rough: in our test on one face of a metal, it went from 0.8 to 1.9 N/m with the mesh and the thickness.", "The moments are sizes, for each element's outermost atoms, however deep those lie. Each is within a sphere whose radius is about 0.4 of its atom's shortest bond, so a change in that bond at the face changes the value by that alone.", "The cut breaks 9.8 Nd–S (2.96 to 3.27 Å) and 3.3 Yb–S (2.62 Å) bonds per nm², for the two new faces together.", "The slab is bare and stoichiometric. A learned potential (PET-OMat) chose its cut and starting positions, from which r²SCAN relaxed it, with its middle held. A reconstruction may have been missed, and no other thickness was tried.", "The values leave out spin–orbit coupling.", "The remaining notes are on the crystal's structure and ground state.", "Nd is calculated as trivalent, with its 4f electrons held in the core, so their moment and levels are left out. Its PAW file is pslibrary's, regenerated with an added f projector that was set by agreement with VASP.", "r²SCAN binds trivalent Yb too weakly, by about 0.6 eV for each Yb atom beyond its usual error, and divalent YbCl₂ by 0.4, in our tests against measurement. It also puts Yb's filled 4f levels too high, which narrows the gap of a compound of divalent Yb or closes it.", "The ground state's values with spin–orbit coupling are our DFT code's without it, plus the changes that VASP finds in r²SCAN, since our DFT code can't add it with our PAW files that hold 4f electrons in the core.", "r²SCAN can give a metal moments that are too large, or that the real one lacks, and can choose the wrong order."], "caution": "The crystal's structure or ground state is in some doubt; see the notes after the results.", "structure": {"cell": {"a": 3.894, "b": 12.595, "c": 9.509}, "sites": [["Nd", "4c", 0, 0.2526, 0.25], ["Yb", "4a", 0, 0, 0], ["S", "4c", 0, 0.9128, 0.25], ["S", "8f", 0, 0.3569, 0.5654]], "relaxed_in": "r²SCAN", "starting_structure": "a calculated one from the Materials Project", "slab": {"atoms": 60, "thickness_A": 11.4, "surface_cell": {"a": 7.79, "b": 15.78, "gamma": 90.0}}}, "values": {"surface_energy_J_per_m2": 0.63, "work_function_eV": 6.31, "tensile_surface_stress_averaged_over_directions_N_per_m": 1.1, "outer_atoms_move_out_from_slab_middle_A": {"S": -0.25}, "moment_within_spheres_of_topmost_atoms_μB": {"Yb": 0.69}, "their_moment_within_spheres_in_the_crystal_μB": {"Yb": 0.72}}, "ground_state": {"method": "r²SCAN", "program": "our DFT code", "energy_above_hull_meV_per_atom": 19, "magnetic_order_without_the_4f_moments_of_Nd": "antiferromagnetic"}, "notes_on_the_results": {"notes": ["The remaining notes are on the crystal's structure and ground state.", "With an open 4f shell on Yb, the crystal may really have a gap: in our tests r²SCAN left none in NaYbS₂, to which HSE06 gave 2.2 eV.", "Spin–orbit coupling takes the ground state's density of states at the Fermi level from 0.16 to 0.24 per eV per atom."]}, "run_times": {"this_property": ["The learned potential PET-OMat, first guess at the structure, which DFT may not use (20 atoms): 10 s on 4 vCPUs (AMD EPYC).", "The learned potential PET-OMat, screening and relaxations of candidate slabs, 5 runs: from 8 s (at most 96 atoms) to 5.6 min (at most 96 atoms, 11 faces) on 16 vCPUs, summing to 9.2 min.", "Our DFT code, r²SCAN relaxation in a fixed cell, 2 runs (spin-polarised, cell with vacuum, 6 steps): 8.4 min (40 atoms, 30 k-points) and 18 min (60 atoms, 15 k-points) on 16 vCPUs (Intel Xeon).", "Our DFT code, r²SCAN relaxation in a fixed cell (120 atoms, 9 k-points, spin-polarised, cell with vacuum, 6 steps): 18 min on 32 vCPUs (Intel Xeon).", "Our DFT code, r²SCAN single point, 5 runs (spin-polarised): from 5.1 min (20 atoms, 441 k-points) to 12 min (20 atoms, 504 k-points) on 16 vCPUs (Intel Xeon), summing to 49 min.", "Our DFT code, r²SCAN single point (120 atoms, 16 k-points, spin-polarised, cell with vacuum): 8.4 min on 32 vCPUs (Intel Xeon).", "Together these used 36 vCPU-hours.", "These runs were for 3 cuts of its faces together."]}}